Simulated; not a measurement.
{"formula": "La2MgN", "space_group": "R3m", "property": "magnetic ground state among collinear orders", "method": {"name": "r²SCAN+rVV10", "program": "dft", "known_error": "On metals with no moment on V to Ni or in an f shell in our tests, it told rightly whether a magnet has a net moment or is an antiferromagnet in 4 of 7, gave moments to 7 of 18 that have no magnetic order, and made weak magnets' moments several times too large. Its competing phases and elements may have used any of our builds. Put on one zero, their energies agreed within 0.13 meV per atom in nine of ten, but about one magnetic run in fifty ended in another state."}, "notes": ["The moments are spins alone, and a site's is that within a sphere whose radius is about 0.4 of its atom's shortest bond.", "A label such as La1 counts that element's sites, in the structure's order.", "The polarisation is averaged over about 0.1 eV.", "r²SCAN+rVV10 can give a metal moments that are too large, or that the real one lacks, and can choose the wrong order."], "caution": "Some of these results are doubtful; see the notes after them.", "values": {"magnetic_order": "ferromagnetic", "kind_of_order_is_decided_in_this_method": false, "net_moment_μB_per_formula_unit": 0.74, "magnetisation_T": 0.082, "site_moments_μB": {"La1": 0.12, "La2": 0.05, "Mg": 0.05}, "spin_polarisation_at_fermi_level_percent": 20, "list_of_orders": [{"order": "parallel spins", "energy_meV_per_magnetic_atom": 0}, {"order": "no moments", "energy_meV_per_magnetic_atom": 70}]}, "structure": {"cell": {"a": 3.665, "c": 26.881}, "sites": [["La", "3a", 0, 0, 0], ["La", "3a", 0, 0, 0.2266], ["Mg", "3a", 0, 0, 0.4469], ["N", "3a", 0, 0, 0.6146]], "relaxed_in": "r²SCAN+rVV10", "starting_structure": "a calculated one from the Alexandria database"}, "ground_state": {"method": "r²SCAN+rVV10", "program": "dft", "energy_above_hull_meV_per_atom": 103}, "notes_on_the_results": {"notes": ["By their coarse meshes of k-points, the list's energies can be several meV off.", "The magnetic order is undecided, since no order with opposed spins was tried. The values are for parallel spins.", "This is the lowest state found from two collinear starts. The list's distances and energies, per magnetic atom, are from rougher runs with fewer k-points, on the structure relaxed from parallel spins. With the two compared states relaxed and with the full k-points, the best other state lies 55 meV per magnetic atom higher. Most of the moment lies outside the spheres of the atoms that count as magnetic, so these energies aren't couplings between those atoms' spins. The atoms that count as magnetic here are half of the La."]}}